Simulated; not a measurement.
{"material": "amorphous Sn₆₂Zn₂₄Hf₁₄ oxide", "nominal_atomic_percent": {"Hf": 5.07, "O": 63.77, "Sn": 22.46, "Zn": 8.7}, "how_its_cells_were_made": "The learned potential PET-MAD-S 1.6 cooled 6 melts of about 100 atoms (starting temperature 3100 to 3600 K) at 68 to 80 K/ps, with its pressure corrected to DFT's, to 45% of their starting temperature, and then to 300 K in a few ps. VASP, in r²SCAN+rVV10 without spin, then relaxed each glass's atoms and volume at 0 K. Springs kept the hot anions from pairing. So fast a quench leaves more disorder than a real glass has, and the composition may really crystallise or unmix.", "cell": "Number 5 of 6. One cell's values scatter about the glass's.", "atoms_in_the_cell": {"Hf": 5, "O": 63, "Sn": 22, "Zn": 9}, "structure": {"method": "A learned potential's quench, last relaxed in r²SCAN+rVV10 by our DFT code.", "cubic_cell_side_angstrom": 10.749, "positions_angstrom": {"Hf": [[4.82, 3.78, 4.96], [7.97, 3.44, 6.24], [8.54, 1.12, 0.84], [9.82, 8.3, 7.36], [1.59, 5.65, 1.95]], "O": [[0.11, 1.15, 3.72], [7.07, 10.51, 2.04], [5.07, 7.4, 6.47], [9.07, 1.55, 6.91], [4.2, 8.1, 3.39], [7.06, 0.45, 10.21], [9.1, 9.77, 8.44], [10.54, 2.02, 1.32], [8.22, 2.0, 2.62], [2.46, 10.65, 3.57], [10.74, 6.67, 8.27], [8.8, 4.51, 2.41], [0.87, 4.21, 3.1], [2.61, 1.51, 1.35], [5.62, 3.06, 2.93], [3.14, 4.35, 8.58], [10.67, 8.17, 10.24], [2.42, 6.68, 0.2], [2.12, 8.46, 5.53], [4.83, 3.45, 0.33], [10.55, 6.43, 1.42], [0.79, 9.02, 2.55], [4.34, 9.91, 6.36], [3.99, 2.5, 6.31], [6.25, 8.55, 9.24], [2.11, 0.68, 6.59], [7.27, 2.77, 8.3], [3.73, 5.33, 2.29], [2.2, 4.05, 0.77], [1.11, 3.47, 6.8], [6.9, 7.44, 3.74], [9.78, 10.36, 1.28], [6.59, 5.69, 1.37], [5.19, 5.73, 4.33], [7.69, 2.97, 0.17], [6.46, 2.54, 5.23], [7.96, 10.74, 4.57], [1.74, 6.71, 3.69], [7.7, 7.94, 6.72], [4.53, 10.48, 0.86], [9.46, 1.46, 9.67], [3.3, 9.62, 9.16], [10.49, 6.81, 5.78], [6.59, 0.15, 7.24], [10.58, 4.26, 9.85], [0.86, 9.29, 8.15], [7.94, 8.22, 0.6], [8.09, 5.18, 5.08], [2.84, 7.37, 8.04], [4.18, 1.62, 8.99], [9.21, 4.44, 7.49], [5.91, 4.82, 6.65], [9.36, 7.95, 3.33], [5.01, 0.3, 3.97], [8.27, 5.75, 9.71], [3.31, 2.78, 3.92], [10.27, 9.51, 5.67], [9.34, 2.81, 4.9], [5.31, 7.86, 0.83], [3.24, 5.36, 5.93], [1.56, 1.61, 9.31], [5.21, 5.83, 9.41], [1.5, 10.2, 0.19]], "Sn": [[0.27, 5.2, 6.99], [5.97, 9.09, 7.32], [2.63, 2.53, 7.81], [1.0, 0.28, 2.09], [2.62, 9.48, 7.21], [8.03, 0.72, 8.4], [3.15, 0.55, 10.34], [9.7, 0.71, 5.25], [8.73, 3.78, 9.41], [5.3, 6.67, 2.48], [6.66, 1.28, 3.62], [3.39, 0.95, 5.02], [10.03, 3.1, 3.04], [9.91, 8.36, 1.33], [1.91, 8.16, 9.76], [6.73, 6.49, 5.6], [6.26, 9.58, 0.36], [0.44, 8.15, 4.35], [3.7, 3.17, 1.95], [3.38, 7.03, 4.85], [6.71, 6.76, 10.38], [4.2, 5.81, 7.69]], "Zn": [[0.88, 2.9, 10.69], [10.22, 6.16, 10.18], [3.63, 5.0, 10.43], [0.13, 0.03, 9.39], [7.74, 9.16, 3.48], [4.01, 9.9, 2.66], [8.66, 6.11, 3.32], [5.76, 2.6, 9.65], [7.05, 3.88, 1.77]]}}, "density": {"method": "The volume that VASP's r²SCAN+rVV10 gave after the learned potential's quench.", "known_error": "It was 4% from the measured density (root mean square) in 45 oxide glasses and dense films.", "g_per_cm3": 6.82}, "thermal_conductivity": {"method": "Calculated by the harmonic theory of Allen and Feldman, in r²SCAN+rVV10 without spin, by our plane-wave PAW DFT code. That relaxed the cell's atoms again at its volume, to 0.003 eV/Å, and found its force constants by perturbation theory, at 500 eV and Γ. They were interpolated to 4×4×4 wavevectors, with the long-ranged forces of the Born charges. A mode's diffusivity sums its couplings to the others by the heat flux, and we gave that sum's delta function a Gaussian's standard deviation of 1.1 meV, which is four spacings of the lower half of the modes. The modes have Bose–Einstein statistics, and the structure is frozen at every temperature. Anharmonicity, the long free paths of sound waves, any electrons' heat and a film's interfaces are left out.", "known_error": "It usually reads low, and it failed its check on films. For about 55 bulk oxide glasses at room temperature, it gave a median 0.8 of the measured value, and 0.65 to 1.1 for eight in ten. About a quarter of those were measured as diffusivities, which we multiplied by our own heat capacities. For 19 oxide and nitride films the median was 0.8 too, but that range was 0.5 to 1.6, and it predicted the changes between one laboratory's films no better than assuming none. In–Zn and In–Ga–Zn oxides read 0.45 to 0.75, and no oxide of Hf or Zr could be checked. Other temperatures are nearly unchecked, and the cold values can be much lower still, as Si₃N₄'s was at 100 K.", "at_300_k_w_per_m_k": 0.822, "along_x_y_and_z_at_300_k_w_per_m_k": [0.775, 0.826, 0.865], "by_temperature_w_per_m_k": {"100 K": 0.439, "150 K": 0.588, "200 K": 0.694, "250 K": 0.769, "300 K": 0.822, "400 K": 0.887, "500 K": 0.923, "600 K": 0.945}}, "dielectric_response": {"method": "Perturbation theory in r²SCAN+rVV10 by our DFT code, on a shifted 2×2×2 mesh, with the ions' part from the harmonic modes at Γ. One soft mode can dominate that part in a cell.", "known_error": "These weren't themselves checked against measurements. In 356 oxide cells both constants were a median 2% above those of a method in VASP, whose static constant erred by about 25% against measured oxides. That one was 1.6 to 1.8 times too high for five of nine films with much La or Zr, and only 0.4 to 0.6 of the four highest measured constants, those of Nb₂O₅, SrTa₂O₆, LaLuO₃ and a bismuth borate.", "electronic_dielectric_constant": 4.23, "static_dielectric_constant": 16.4, "mean_born_charges_e": {"Hf": 4.91, "O": -2.14, "Sn": 4.1, "Zn": 2.23}}, "run_times": ["r²SCAN+rVV10 relaxation, perturbation theory with a field and Allen–Feldman sums in our DFT code (99 atoms): 688 s on 16 vCPUs (AMD EPYC)."]}